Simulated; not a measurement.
{"formula": "Tl3Bi2NpTe6", "space_group": "C2/m", "property": "magnetic ground state among collinear orders", "method": {"name": "r²SCAN+rVV10", "program": "dft", "known_error": "On compounds of Ce, Yb and the actinides in our tests, it told rightly whether a magnet has a net moment or is an antiferromagnet in 29 of 41, and gave moments to 30 of 43 that have no magnetic order."}, "notes": ["The moments are spins alone, and a site's is that within a sphere whose radius is about 0.4 of its atom's shortest bond.", "The values with spin–orbit coupling rest on a further run, with no atom moved and the spins started along c. All the others leave it out. A small change in an actinide's spin doesn't show that the coupling matters little.", "A partly filled 5f shell has several states in r²SCAN, and a calculation can end in one that is up to 0.1 eV per atom above the lowest, with another gap and another ranking of the magnetic orders.", "The moments on neptunium are the spins alone, without the orbital moment, which opposes the spin and is usually as large or larger. The real moments on neptunium, and their order, may be quite different, or they may vanish.", "The ground state's band edges weren't searched for again with spin–orbit coupling, so its gap with that may be too wide. The ground state's two gaps alone don't show whether spin–orbit coupling has inverted the bands.", "With moments on an open 5f shell, the gap in r²SCAN+rVV10 was typically one to two thirds of HSE06's in our tests, both without spin–orbit coupling, which may narrow them.", "With spin–orbit coupling a gap in r²SCAN+rVV10 is usually too narrow, unless the bands are inverted, so it needn't be nearer the real one than the gap without."], "caution": "Some of these results are doubtful; see the notes after them.", "values": {"magnetic_order": "antiferromagnetic", "kind_of_order_is_decided_in_this_method": false, "net_moment_μB_per_formula_unit": 0.0, "site_moments_μB": {"Np": [3.84, -3.84]}, "with_spin_orbit": {"sizes_of_spin_moments_μB": {"Np": 3.68}}, "without_it_on_the_same_k_points": {"sizes_of_spin_moments_μB": {"Np": 3.84}}, "list_of_orders_from_another_structure_or_filling": [{"order": "the ground state's order (spins opposed in 2/3 of the Np–Np pairs at 7.82 Å and none at 8.39 Å)", "energy_meV_per_magnetic_atom": -223}, {"order": "spins opposed in 2/3 of the Np–Np pairs at 7.82 Å and all at 8.39 Å", "energy_meV_per_magnetic_atom": -223}, {"order": "spins opposed in none of the Np–Np pairs at 7.82 Å and all at 8.39 Å", "energy_meV_per_magnetic_atom": -0.6}, {"order": "parallel spins", "energy_meV_per_magnetic_atom": 0}]}, "structure": {"cell": {"a": 7.819, "b": 13.542, "c": 8.391, "beta": 108.13}, "sites": [["Tl", "2a", 0, 0, 0], ["Tl", "4g", 0, 0.3345, 0], ["Bi", "4h", 0, 0.1663, 0.5], ["Np", "2d", 0, 0.5, 0.5], ["Te", "4i", 0.2396, 0, 0.7223], ["Te", "8j", 0.2423, 0.3328, 0.7246]], "relaxed_in": "r²SCAN+rVV10", "starting_structure": "a calculated one from the Alexandria database"}, "ground_state": {"method": "r²SCAN+rVV10", "program": "dft", "energy_above_hull_meV_per_atom": 8}, "notes_on_the_results": {"notes": ["By their coarse meshes of k-points, the list's energies can be several meV off.", "The runs in the list of orders had another structure, spin state or filling of the orbitals than the ground state, so their energies don't measure the coupling of its spins.", "Spins are opposed in 2/3 of the Np–Np pairs at 7.82 Å and in none at 8.39 Å. The spins form alternating (110) layers, 6.5 Å apart. With its spins parallel, the net moment is 4.00 μB per formula unit, which counts the spin outside the spheres too.", "This is the lowest state found from six collinear starts. The list's distances and energies, per Np, are from rougher runs with fewer k-points, on the structure relaxed from parallel spins. With the two compared states relaxed and with the full k-points, this state lies 221 meV per Np below parallel spins. The list leaves out further states, from −0.5 up.", "Its orders lie further apart than couplings of spins could put them, mostly by their fillings of the 5f orbitals, so the order is in doubt."]}}